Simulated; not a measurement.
{"formula": "EuAg2Si2", "space_group": "I4/mmm", "property": "magnetic ground state among collinear orders", "method": {"name": "r²SCAN", "program": "dft", "known_error": "On compounds whose moments are Eu's in our tests, it told rightly whether a magnet has a net moment or is an antiferromagnet in 40 of 65, gave a net moment to 25 of the 51 antiferromagnets, and gave moments to all 6 that have no magnetic order. Its competing phases and elements may have used one too. Put on one zero, their energies agreed within 0.13 meV per atom in nine of ten, but about one magnetic run in fifty ended in another state."}, "notes": ["The moments are spins alone, and a site's is that within a sphere whose radius is about 0.4 of its atom's shortest bond.", "r²SCAN puts Eu's filled 4f levels too high, which narrows the gap of a compound of divalent Eu or closes it, and its volume can be 5% too small.", "r²SCAN can choose the wrong magnetic order in a metal."], "caution": "Some of these results are doubtful; see the notes after them.", "structure": {"cell": {"a": 4.279, "c": 10.599}, "sites": [["Eu", "2a", 0, 0, 0], ["Ag", "4d", 0, 0.5, 0.25], ["Si", "4e", 0, 0, 0.3913]], "relaxed_in": "r²SCAN", "starting_structure": "a measured one from the Crystallography Open Database"}, "values": {"magnetic_order": "antiferromagnetic", "kind_of_order_is_decided_in_this_method": true, "net_moment_μB_per_formula_unit": 0.0, "site_moments_μB": {"Eu": [6.75, -6.75]}, "list_of_orders": [{"order": "the ground state's order (spins opposed in half of the Eu–Eu pairs at 4.29 Å, all at 6.06 Å and half at 6.09 Å)", "energy_meV_per_magnetic_atom": -17.3}, {"order": "spins opposed in all of the Eu–Eu pairs at 4.29 Å, none at 6.06 Å and half at 6.09 Å", "energy_meV_per_magnetic_atom": -8.1}, {"order": "spins opposed in none of the Eu–Eu pairs at 4.29 Å, none at 6.06 Å and all at 6.09 Å", "energy_meV_per_magnetic_atom": -7.7}, {"order": "parallel spins", "energy_meV_per_magnetic_atom": 0}]}, "ground_state": {"method": "r²SCAN", "program": "dft", "energy_above_hull_meV_per_atom": 0}, "notes_on_the_results": {"notes": ["By their coarse meshes of k-points, the list's energies can be several meV off.", "Spins are opposed in half of the Eu–Eu pairs at 4.28 Å and in all at 6.05 Å. The spins form alternating (101) layers, 4.0 Å apart.", "This is the lowest state found from four collinear starts. The list's distances and energies, per Eu, are from rougher runs with fewer k-points, on the structure relaxed from parallel spins. With the two compared states relaxed and with the full k-points, this state lies 17.8 meV per Eu below parallel spins."]}}